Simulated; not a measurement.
{"formula": "Zr6Zn5In", "space_group": "Immm", "property": "Bader charges", "method": {"name": "r²SCAN, with Bader's analysis of the density", "program": "our DFT code", "known_error": "In our tests on over 100 crystals, our DFT code's and VASP's mean charges of an element differed by 0.01 e in the median, and by about 0.3 e at most, in perchlorates, where our DFT code's match a calculation with all the electrons."}, "notes": ["Sites are numbered by element in the order of the structure's list, and are given only where an element's atoms differ by 0.05 e or more.", "A Bader charge is not an oxidation state: in a salt it's usually smaller, and in an alloy it also counts how the atoms share the space.", "Our own script averages the atoms' charges, and gives any maximum of the density on a bond between two like atoms of a non-metal or metalloid to those atoms.", "Electrons between the atoms, as in an electride, count as an atom's unless the density has a maximum there."], "structure": {"cell": {"a": 4.687, "b": 6.929, "c": 14.056}, "sites": [["Zr", "4g", 0, 0.2363, 0], ["Zr", "8l", 0, 0.2565, 0.3297], ["Zn", "2b", 0, 0.5, 0.5], ["Zn", "4i", 0, 0, 0.1691], ["Zn", "4j", 0.5, 0, 0.3373], ["In", "2c", 0.5, 0.5, 0]], "relaxed_in": "r²SCAN", "starting_structure": "a calculated one from the Alexandria database"}, "values": {"mean_charges_e": {"Zr": 1.05, "Zn": -1.03, "In": -1.15}, "charges_of_unlike_sites_e": {"Zn1": -1.03, "Zn2": -1.1, "Zn3": -0.96}, "mean_basin_volumes_Å3": {"Zr": 17.3, "Zn": 19.9, "In": 24.9}}, "ground_state": {"method": "r²SCAN", "program": "our DFT code", "energy_above_hull_meV_per_atom": 41, "magnetic_order": "none"}, "run_times": {"this_property": ["Our DFT code, r²SCAN single point with Bader charges (12 atoms, 432 k-points): 16 s on 16 vCPUs (AMD EPYC)."]}}